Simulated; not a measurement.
{"material": "amorphous SiO₂/largely crystalline HfO₂ with an oxide layer of 50% Ag and 50% Sr, at 10.9×10¹⁴ cations/cm²", "family": "thinner and thicker dipole layers between amorphous silica and largely crystalline hafnia", "design": {"dopant": "Ag", "codopant": "Sr", "share": 50, "cations": 12}, "added_cations_1e14_per_cm2": {"Ag": 5.44, "Sr": 5.44}, "method": "Learned potentials made this structure. NEP89 quenched the two films, and PET-MAD relaxed them, and then, with every mass set to 25 u, melted the middle of the stack at 5000 K, held it at 3200 K for 4.5 ps, cooled it to 1400 K in 9 ps and then to 100 K, and relaxed it. r²SCAN at 500 eV (PAW, Γ point, dipole correction) then relaxed it for up to 12 steps, towards 0.12 eV/Å. Atoms tagged 0 stayed where the potentials put them, and those tagged 2 moved as one body. The undoped stacks' and crystalline oxides' values were calculated beforehand in the DFT code, with the same PAW files. A threshold shift is the vacuum step of a blank, which is the same stack with a layer of HfO₂, less this stack's. The blank's layer has as many cations as this one. What HSE06 adds to the blank is taken from a blank with eight. No cell was tested for whether bonds still join the silica to the hafnia.", "check_against_measurements": "At this dose the method failed its check. With La, Al and Y, mean shifts from the blank were 0.37 V off, where predicting no shift gives 0.29, though the three came out in the measured order. From the stack with no layer, which wasn't the check's zero, they were 0.20 V off. The measured values were interpolated or scaled from other doses, and the other elements and quantities are unchecked at this one. No measured shift was compared for Ag. Measured with Sr alone, in other stacks: the most negative of five caps of unknown dose (Kirsch et al., Applied Physics Letters, 2008), whose shifts were 0.25 to 0.6 V in size (Sivasubramani et al., VLSI Symposium 2007).", "limits": "There is no silicon channel, gate metal or fixed charge, and the layer was put at the interface by hand. The potentials have no explicit long-range electrostatics. PET-MAD's energies favour large dipoles more than r²SCAN's do, so it probably exaggerates differences between layers. The slab's free faces can set its gap. The melt's height is fixed by an assumed volume for each oxide, which the added thickness mostly repeats.", "note": "This is one small glass. Its step scatters from glass to glass by 0.6 to 1.2 V, depending on the layer, so only the mean of many is a prediction. A state's shares are as the DFT code divides it among the atoms, and another division would give other shares.", "zero_of_the_shifts": "The blank only adds HfO₂ to HfO₂, which should shift nothing, yet its vacuum step lies 0.41 ± 0.05 V from that of the stack with no layer, for an unknown cause. So the zero of these shifts is unsure by about that much, and those from the blank were mostly more negative than the measured ones.", "threshold_shift_of_all_cells_V": {"mean": -1.502, "standard_error": 0.084, "cells": 121, "mean_from_the_stack_with_no_layer": -1.075}, "left_out_of_the_mean_because": "the gap was under 0.2 eV", "r2SCAN": {"vacuum_step_hafnia_less_silica_eV": 1.02, "slab_gap_eV": 0.024, "highest_filled_state_shares": {"O": 0.95, "Si": 0.0, "Hf": 0.05, "Sr": 0.0, "Ag": 0.0}, "lowest_empty_state_shares": {"O": 0.6, "Si": 0.01, "Hf": 0.01, "Sr": 0.0, "Ag": 0.37}, "threshold_shift_V": -1.581, "largest_force_left_eV_per_angstrom": 0.083, "dopants": {"Ag": {"effective_coordination_number": 2.85, "oxygen_bond_angstrom": 2.258, "share_of_its_oxygens_on_Si": 0.87, "share_of_its_oxygens_on_Hf": 0.2}, "Sr": {"effective_coordination_number": 5.55, "oxygen_bond_angstrom": 2.553, "share_of_its_oxygens_on_Si": 0.56, "share_of_its_oxygens_on_Hf": 0.56}}, "Si_O_Si_bridges": 40, "oxygens_on_one_Si": 15, "O_O_bonds": 0}, "structure_from_the_learned_potentials": {"cell_angstrom": [10.5, 10.5, 30.0], "elements": "O O Si Si Si O O O Si O O Si O O Si O Si O Si Si O O O O O Si O Si O O O O Si O Si Si O O Si O O O O Si O O O O O O Si O O Si O O O O O O Si O Si O Si Si O O O Si Si O O O O O O O Hf O O Hf O Hf O Hf Hf O Hf O Hf Hf O O Hf O O O Hf O O O O O O Hf O O Hf O O Hf O O Hf O Hf O Hf O Hf Hf Hf O Hf O Hf O O O Hf O O O O O O O O O Hf O O Hf Sr Sr Ag Sr Ag Ag O O O Ag O O Sr O Ag Ag O Sr O O Sr", "tags": "111000111001100110111010000111100000001000100111101011110011111010111000221111211121221112211211222122211221112111112111122122111212121122111112111111111111111111111", "positions_angstrom": [[8.372, 6.483, 14.956], [10.226, 1.289, 9.355], [1.086, 6.506, 11.016], [5.177, 0.056, 6.954], [10.236, 8.836, 7.339], [8.065, 0.122, 8.653], [5.91, 2.378, 12.598], [1.564, 10.47, 10.546], [6.341, 1.84, 14.155], [1.141, 4.42, 7.733], [4.697, 5.555, 5.773], [1.924, 3.464, 11.66], [5.385, 0.631, 14.609], [2.021, 5.082, 5.368], [1.091, 3.98, 6.167], [10.071, 6.826, 11.463], [2.612, 9.377, 11.228], [6.965, 6.523, 6.916], [9.358, 10.384, 9.678], [4.823, 4.925, 9.599], [1.098, 6.372, 9.416], [5.476, 10.496, 8.516], [8.261, 6.64, 9.438], [4.266, 1.364, 6.554], [8.49, 2.088, 6.924], [3.159, 6.142, 5.899], [2.283, 10.496, 5.583], [5.049, 10.282, 10.077], [3.481, 3.313, 12.066], [1.673, 2.674, 10.25], [5.109, 6.267, 10.322], [9.384, 10.019, 6.543], [2.674, 8.983, 6.097], [4.204, 9.258, 6.674], [2.622, 1.268, 6.567], [8.585, 3.684, 6.58], [8.774, 4.814, 7.76], [2.877, 6.382, 7.486], [1.376, 1.24, 9.555], [6.706, 0.15, 6.347], [2.934, 7.616, 5.215], [1.292, 8.655, 6.928], [2.277, 2.32, 15.23], [8.154, 0.487, 7.074], [1.854, 2.555, 5.988], [0.518, 0.555, 14.307], [3.21, 4.664, 9.372], [7.901, 1.456, 13.959], [5.462, 3.58, 10.366], [9.471, 7.399, 7.147], [4.784, 2.565, 11.481], [7.084, 4.106, 5.989], [8.565, 4.616, 11.214], [9.011, 6.648, 16.513], [6.206, 9.802, 11.025], [1.887, 7.861, 11.413], [10.009, 3.853, 5.734], [5.543, 4.683, 8.136], [2.92, 9.828, 12.708], [1.557, 5.07, 11.645], [8.584, 6.212, 11.034], [8.589, 8.834, 13.846], [0.928, 2.138, 14.372], [2.164, 1.002, 8.126], [7.694, 7.485, 13.844], [2.068, 5.464, 8.549], [1.051, 2.666, 12.755], [3.789, 9.244, 10.13], [4.444, 1.233, 10.626], [8.352, 6.4, 7.779], [6.032, 5.204, 6.663], [10.206, 9.215, 8.92], [9.312, 3.362, 23.141], [1.806, 10.223, 22.522], [7.435, 3.396, 18.968], [4.737, 6.831, 19.298], [3.818, 8.429, 17.211], [4.786, 1.777, 17.82], [3.249, 8.623, 22.97], [9.055, 10.362, 18.837], [7.516, 4.653, 21.183], [8.795, 8.454, 19.395], [9.891, 8.707, 24.785], [5.779, 3.742, 21.732], [1.837, 1.628, 24.447], [3.018, 1.586, 22.784], [3.637, 8.664, 19.198], [4.975, 5.774, 21.904], [6.259, 2.964, 17.314], [4.066, 3.405, 22.936], [8.624, 1.444, 22.936], [0.751, 10.331, 18.864], [0.235, 1.543, 17.961], [6.748, 4.779, 23.681], [5.848, 10.456, 21.887], [5.158, 4.708, 17.533], [9.703, 7.057, 22.9], [7.15, 7.77, 24.712], [5.874, 6.643, 23.76], [2.861, 8.207, 21.048], [9.817, 10.198, 22.645], [1.442, 3.579, 22.647], [1.918, 8.674, 24.6], [6.824, 1.971, 22.078], [2.241, 8.127, 14.99], [0.563, 6.949, 24.36], [1.66, 6.838, 22.662], [2.1, 1.908, 20.93], [6.031, 7.4, 20.792], [2.16, 7.062, 18.919], [1.83, 5.054, 24.67], [3.625, 1.979, 19.462], [9.915, 6.723, 19.309], [9.636, 2.003, 20.879], [8.951, 1.956, 18.892], [5.32, 9.299, 20.115], [8.657, 5.266, 22.902], [7.367, 6.894, 19.391], [0.812, 3.47, 20.619], [6.121, 7.571, 14.234], [1.015, 6.944, 20.631], [2.96, 5.199, 22.961], [0.449, 3.411, 24.341], [0.208, 8.856, 20.205], [8.32, 8.566, 23.307], [9.833, 1.446, 24.629], [1.922, 7.422, 16.735], [10.093, 5.132, 21.203], [7.823, 1.672, 17.184], [7.316, 10.36, 23.305], [3.537, 5.192, 18.854], [9.853, 5.237, 24.682], [8.477, 8.078, 17.151], [5.334, 8.414, 22.523], [7.364, 6.902, 22.34], [2.292, 5.194, 20.78], [3.879, 6.79, 24.022], [4.245, 0.047, 23.208], [2.292, 3.464, 18.868], [7.666, 8.979, 21.045], [8.56, 5.123, 19.477], [4.601, 1.365, 21.099], [4.675, 3.759, 20.019], [0.625, 10.296, 24.235], [7.843, 2.812, 10.012], [0.626, 8.756, 13.539], [5.141, 6.866, 12.332], [5.936, 6.918, 16.925], [8.802, 3.738, 13.39], [3.855, 3.862, 15.667], [2.79, 0.05, 19.016], [2.735, 5.524, 16.949], [0.932, 9.212, 17.314], [9.628, 1.171, 12.371], [8.347, 5.416, 17.332], [10.225, 3.042, 14.942], [3.261, 10.431, 15.549], [10.045, 3.792, 18.973], [8.262, 9.595, 11.682], [5.24, 9.487, 13.118], [6.131, 3.076, 15.228], [0.766, 3.946, 16.896], [7.719, 6.912, 12.243], [0.111, 6.493, 16.354], [8.98, 0.106, 15.858]]}, "structure_after_r2SCAN": {"cell_angstrom": [10.5, 10.5, 30.0], "elements": "O O Si Si Si O O O Si O O Si O O Si O Si O Si Si O O O O O Si O Si O O O O Si O Si Si O O Si O O O O Si O O O O O O Si O O Si O O O O O O Si O Si O Si Si O O O Si Si O O O O O O O Hf O O Hf O Hf O Hf Hf O Hf O Hf Hf O O Hf O O O Hf O O O O O O Hf O O Hf O O Hf O O Hf O Hf O Hf O Hf Hf Hf O Hf O Hf O O O Hf O O O O O O O O O Hf O O Hf Sr Sr Ag Sr Ag Ag O O O Ag O O Sr O Ag Ag O Sr O O Sr", "tags": "111000111001100110111010000111100000001000100111101011110011111010111000221111211121221112211211222122211221112111112111122122111212121122111112111111111111111111111", "positions_angstrom": [[8.35, 6.418, 14.681], [10.216, 1.296, 9.331], [1.033, 6.509, 10.988], [5.177, 0.056, 6.954], [10.236, 8.836, 7.339], [8.065, 0.122, 8.653], [5.872, 2.313, 12.465], [1.54, 10.478, 10.516], [6.142, 1.801, 14.046], [1.141, 4.42, 7.733], [4.697, 5.555, 5.773], [1.89, 3.475, 11.585], [5.12, 0.635, 14.448], [2.021, 5.082, 5.368], [1.091, 3.98, 6.167], [10.013, 6.808, 11.435], [2.583, 9.368, 11.166], [6.965, 6.523, 6.916], [9.358, 10.386, 9.681], [4.825, 4.907, 9.587], [1.061, 6.362, 9.39], [5.476, 10.496, 8.516], [8.225, 6.695, 9.4], [4.266, 1.364, 6.554], [8.49, 2.088, 6.924], [3.159, 6.142, 5.899], [2.283, 10.496, 5.583], [5.002, 10.248, 10.056], [3.437, 3.291, 12.029], [1.679, 2.708, 10.162], [5.199, 6.208, 10.348], [9.384, 10.019, 6.543], [2.674, 8.983, 6.097], [4.204, 9.258, 6.674], [2.622, 1.268, 6.567], [8.585, 3.684, 6.58], [8.774, 4.814, 7.76], [2.877, 6.382, 7.486], [1.356, 1.252, 9.531], [6.706, 0.15, 6.347], [2.934, 7.616, 5.215], [1.292, 8.655, 6.928], [2.186, 2.503, 15.059], [8.154, 0.487, 7.074], [1.854, 2.555, 5.988], [0.498, 0.616, 14.27], [3.208, 4.707, 9.398], [7.702, 1.434, 14.039], [5.392, 3.514, 10.292], [9.471, 7.399, 7.147], [4.702, 2.514, 11.396], [7.084, 4.106, 5.989], [8.421, 4.675, 11.163], [8.86, 6.604, 16.287], [6.129, 9.791, 11.049], [1.831, 7.874, 11.358], [10.009, 3.853, 5.734], [5.543, 4.683, 8.136], [2.902, 9.856, 12.633], [1.528, 5.08, 11.613], [8.506, 6.264, 10.975], [8.448, 8.891, 13.765], [0.831, 2.208, 14.222], [2.164, 1.002, 8.126], [7.609, 7.516, 13.715], [2.068, 5.464, 8.549], [0.967, 2.658, 12.613], [3.749, 9.197, 10.062], [4.332, 1.186, 10.564], [8.352, 6.4, 7.779], [6.032, 5.204, 6.663], [10.206, 9.215, 8.92], [9.102, 3.38, 22.868], [1.596, 10.24, 22.25], [7.218, 3.384, 18.748], [4.53, 6.824, 19.022], [3.609, 8.418, 16.937], [4.576, 1.775, 17.589], [3.039, 8.64, 22.698], [8.866, 10.342, 18.512], [7.292, 4.685, 20.907], [8.59, 8.467, 19.147], [9.681, 8.724, 24.513], [5.577, 3.759, 21.486], [1.627, 1.645, 24.174], [2.808, 1.604, 22.512], [3.434, 8.67, 18.938], [4.755, 5.796, 21.624], [6.087, 2.911, 17.143], [3.856, 3.422, 22.664], [8.413, 1.461, 22.664], [0.564, 10.34, 18.576], [0.019, 1.539, 17.688], [6.537, 4.796, 23.409], [5.643, 10.468, 21.615], [4.956, 4.726, 17.187], [9.493, 7.074, 22.627], [6.939, 7.787, 24.44], [5.664, 6.66, 23.488], [2.644, 8.219, 20.758], [9.607, 10.215, 22.373], [1.232, 3.596, 22.375], [1.708, 8.692, 24.328], [6.616, 1.987, 21.793], [2.022, 8.053, 14.686], [0.353, 6.966, 24.088], [1.45, 6.856, 22.39], [1.868, 1.898, 20.657], [5.818, 7.397, 20.534], [1.954, 7.018, 18.636], [1.619, 5.071, 24.398], [3.397, 1.982, 19.218], [9.7, 6.732, 19.055], [9.425, 1.968, 20.626], [8.742, 1.95, 18.67], [5.106, 9.299, 19.826], [8.446, 5.284, 22.629], [7.153, 6.918, 19.105], [0.601, 3.475, 20.371], [6.054, 7.556, 14.186], [0.8, 6.966, 20.374], [2.75, 5.216, 22.689], [0.239, 3.428, 24.069], [0.017, 8.873, 19.911], [8.109, 8.583, 23.034], [9.623, 1.463, 24.356], [1.752, 7.424, 16.452], [9.883, 5.142, 20.935], [7.593, 1.636, 16.963], [7.106, 10.377, 23.032], [3.288, 5.211, 18.696], [9.643, 5.254, 24.409], [8.304, 8.04, 16.875], [5.123, 8.432, 22.251], [7.156, 6.929, 22.062], [2.08, 5.207, 20.51], [3.669, 6.807, 23.75], [4.035, 0.064, 22.936], [2.071, 3.468, 18.618], [7.446, 9.021, 20.761], [8.353, 5.143, 19.242], [4.391, 1.381, 20.827], [4.466, 3.79, 19.734], [0.415, 10.313, 23.962], [7.77, 2.793, 10.023], [0.431, 8.886, 13.304], [5.014, 6.75, 12.359], [5.789, 6.997, 16.768], [8.768, 4.05, 13.322], [3.716, 3.945, 15.648], [2.591, 0.056, 18.72], [2.56, 5.461, 16.695], [0.781, 9.214, 17.02], [9.286, 1.38, 12.478], [8.151, 5.382, 17.079], [10.084, 3.087, 14.736], [2.994, 10.441, 15.369], [9.81, 3.77, 18.744], [8.231, 9.679, 11.6], [5.093, 9.371, 13.121], [5.812, 3.083, 15.043], [0.525, 3.971, 16.718], [7.618, 7.032, 12.107], [-0.04, 6.447, 16.195], [8.872, 0.025, 15.784]]}, "run_times": ["melt and quench of 2 cells with the learned potential PET-MAD, 64 runs (165 atoms): 2,866 to 7,043 s each on 4 vCPUs (AMD EPYC, Intel Xeon).", "r²SCAN relaxation, 124 runs (165 atoms): 115 to 1,288 s each on 16 vCPUs (AMD EPYC, Intel Xeon).", "HSE06 single point, 4 runs (165 atoms): 513 to 999 s each on 16 vCPUs (AMD EPYC, Intel Xeon)."]}